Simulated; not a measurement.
{"formula": "Mg3Rh2", "space_group": "P4/mbm", "property": "electric field gradients and quadrupole couplings", "method": {"name": "r²SCAN", "program": "dft", "known_error": "In our tests on 74 crystals, 83 quadrupole couplings of various elements lay typically 10% from the measured ones, and within 25% four times in five, though small ones can be far off."}, "notes": ["The gradients are for atoms at rest. Vzz is the tensor's principal value of largest size. A coupling is the size of eQVzz/h, for the isotope's tabulated quadrupole moment Q (Stone, IAEA, INDC(NDS)-0833, 2021). A site's number counts its element's sites in the structure's order."], "caution": "Some of these results are doubtful; see the notes after them.", "values": {"sites": {"Mg1": {"Vzz_1e21_V_per_m2": 3.49, "asymmetry": 0.0, "Vzz_axis": "along c", "isotope": "25Mg", "quadrupole_coupling_size_MHz": 16.8, "highest_NQR_line_MHz": 5.04}, "Mg2": {"Vzz_1e21_V_per_m2": 1.43, "asymmetry": 0.7, "Vzz_axis": "at right angles to c", "isotope": "25Mg", "quadrupole_coupling_size_MHz": 6.87, "highest_NQR_line_MHz": 1.91}, "Rh": {"Vzz_1e21_V_per_m2": 2.61, "asymmetry": 0.04}}}, "structure": {"cell": {"a": 6.813, "c": 3.6}, "sites": [["Mg", "2a", 0, 0, 0], ["Mg", "4h", 0.1579, 0.6579, 0.5], ["Rh", "4g", 0.3599, 0.8599, 0]], "relaxed_in": "r²SCAN", "starting_structure": "a calculated one from the Alexandria database"}, "ground_state": {"method": "r²SCAN", "program": "dft", "energy_above_hull_meV_per_atom": 52, "magnetic_order": "none"}, "notes_on_the_results": {"notes": ["At Rh, a coarser mesh of k-points may change the gradient by up to a quarter, or by 0.04 × 10²¹ V/m² where it is small.", "The remaining notes are on the crystal's structure and ground state.", "The crystal lies 52 meV per atom above another structure of this formula, one built by analogy with a form of Rh₂Pt₃, in space group I4/mmm."]}, "run_times": {"this_property": ["r²SCAN single point with electric field gradients (10 atoms, 2,352 k-points): 15 s on 16 vCPUs (AMD EPYC).", "r²SCAN single point with electric field gradients (10 atoms, 1,152 k-points): 21 s on 4 vCPUs (AMD EPYC).", "Together these used 5.4 vCPU-minutes."]}}